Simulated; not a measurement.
{"title": "First ligand exchange, on α-cristobalite SiO₂(101) with 4.9 single silanols per nm²: Ga(NMe₂)₃ monomer binds at O–H and loses NMe₂ as HNMe₂", "sort": "first ligand exchange", "process": "Steps of this sort occur in a precursor's half-cycle of atomic layer deposition. These molecules and this surface are one of many combinations that were calculated for comparison, and need not be a working process.", "equation": "O–H* + Ga(NMe₂)₃ → O–Ga(NMe₂)₂* + HNMe₂", "notation": "A star marks what is bound to the surface. NMe₂ is dimethylamido. Ga(NMe₂)₃ arrives as a monomer. Such compounds can form dimers or chains, and the energies leave out what it takes to part those.", "surface": "α-cristobalite SiO₂(101) with 4.9 single silanols per nm²", "molecules": ["Ga(NMe₂)₃, tris(dimethylamido)gallium", "HNMe₂, dimethylamine"], "series": [{"series": "on several surfaces: Ga(NMe₂)₃ monomer binds at X–H and loses NMe₂ as HNMe₂", "what_changes": "the surface", "here": "α-cristobalite SiO₂(101) with 4.9 single silanols per nm²"}, {"series": "on α-cristobalite SiO₂(101) with 4.9 single silanols per nm²: M(NMe₂)₃ binds at O–H and loses NMe₂ as HNMe₂", "what_changes": "the central atom M", "here": "Ga (monomer)"}, {"series": "on α-cristobalite SiO₂(101) with 4.9 single silanols per nm²: GaL₃ binds at O–H and loses L as HL", "what_changes": "the ligand L", "here": "NMe₂ (monomer)"}], "method": {"slab": "The slab was cut from the bulk crystal, with two sheets of tetrahedra. Its lowest layers are held at the bulk's places, and their cut bonds are capped with H. Its top was annealed with the learned potential PET-MAD-S 1.6, and r²SCAN+rVV10 then chose among several forms. The cell has r²SCAN+rVV10's own lattice constants. For this record DFT relaxed all but the 40 held atoms of the slab's 112 (Si₃₂H₁₆O₆₄), in a periodic cell of 12.86 by 12.86 Å at 99° (1.63 nm²) that is 27.5 Å high. Any DFT that went into making the slab beforehand, as for its lattice constants, was done in our DFT code, another plane-wave PAW code.", "dft": "Plane-wave PAW DFT in VASP 6.6.1, with a cutoff of 500 eV, the Γ point alone, Gaussian smearing of 0.01 eV and a dipole correction. Each gas is one molecule in a box, at the same cutoff. The PAW datasets are VASP's C_GW_new, Ga_d, H_GW, N_GW_new, O_GW_new and Si, whose projectors are applied in real space on slabs. Structures were converged on r²SCAN+rVV10's own forces, to 0.03 eV/Å unless a doubt says otherwise, by our optimiser, in which a learned potential only chooses the next point. Each energy is then a single point from a fresh start, with its total moment held at a whole number. Where a closed shell on a slab had orbitals that polarise easily, or a narrow gap, a start with opposed moments was tried too, and a triplet if that won, if the gap was narrow or, in r²SCAN+rVV10, if one atom had filled and empty levels close together. A molecule with a small gap was tried at other total moments. Other methods began from r²SCAN+rVV10's moments, and on a slab kept an open shell's total. The lowest state is given, and that search can miss a lower one. The values in HSE06-D3(BJ), rev-vdW-DF2 and RPBE are such single points on r²SCAN+rVV10's structures, and not those methods' own minima or saddles. RPBE has no dispersion term, so can put a state that dispersion binds, as it does a large adsorbed molecule, far too high. Short launches in RPBE start each run, seed its spins, and print the charges of r²SCAN+rVV10's orbitals, which they then hold still. Their energies and forces, of which VASP can warn, aren't used.", "search": "Paths were searched with the potential PET-MAD (PET-MAD-S 1.6, learned from r²SCAN without spin), with D3(BJ) added. From 16 choices of reacting atoms it relaxed 199 poses with the bonds half made, tried to climb from 32 of them to saddles, and drove the bonds from 20 other starts, and found 45 paths, repeats included. The choices were of these sorts: at an OH bonded to one Si, with that group's own hydrogen; at an OH bonded to one Si, with the proton of a neighbour, an OH bonded to one Si; at an OH bonded to one Si, with that group's own hydrogen, from a start that also touches an OH bonded to one Si. A second learned potential made 174 further searches for saddles and relaxed 200 poses of the adsorbed gas. The path that is given began as the second potential's proposal. 5 of the lowest paths were then tried in DFT. The record gives one that runs downhill from the gas if there is one, and otherwise the lowest, preferring those without side reactions. A lower path, or another reaction altogether, may exist. Any barrier between the gas and the path's start wasn't searched for in DFT.", "clusters": "A value “on a cluster” is the slab's in HSE06-D3(BJ), plus the named method's less HSE06-D3(BJ)'s on C6H26GaN3O2Si2, which is cut from each structure around the reacting atoms, with H on its 6 cut bonds. A gas is its own cluster. Those runs are PySCF's, all-electron and scalar-relativistic (X2C), with density fitting and no counterpoise correction. The functionals are in x2c-TZVPPall with added diffuse functions, and the VV10 and rVV10 terms are evaluated on densities that were converged without them. Whatever the cluster leaves out, such as most of a molecule's binding by dispersion, stays the hybrid's. As a test of the cut, the change from r²SCAN+rVV10 to HSE06-D3(BJ) in the reaction energy differs by 0.07 eV between cluster and slab, or 2% of that value. In six other cases, ωB97M-V's values on a cluster lay a mean 0.07 eV (6%) from its values on the whole slab in our DFT code, mostly binding more, and 0.19 eV (25%) for one adsorption.", "zero_point_terms": "They are harmonic, from the vibrations of 15 atoms at and around the reacting bonds, with all the others held. Each is for r²SCAN+rVV10's own states, and needn't suit a method whose value is between others. None is given for a value whose free molecule isn't wholly among those atoms. DFT's are from central differences of 0.03 Å, which soften the turning of an X–H, so that a free H₂'s or HF's reads up to about 200i cm⁻¹. "}, "known_errors": ["This sort of step missed our check against measurements. Against 4 measured apparent activation energies, of silanes with silica's OH and of water with Al–CH₃, with zero-point terms added, r²SCAN+rVV10 was off by 0.27 eV on average (31% of their mean size), and too low in 2. On the same structures the error was 0.26 eV (30%) in HSE06-D3(BJ), 0.28 eV (33%) in rev-vdW-DF2, 0.48 eV (56%) in RPBE. Of 5 differences over 0.3 eV between those cases, r²SCAN+rVV10 had the right sign in 3, and was off by 0.45 eV (55%) on average. One reference was measured in supercritical CO₂, and one is our slope through two measured rates. No barrier of a metal precursor, or on a nitride, was checked. As a rough test of energies, one molecule's ligand exchanges in r²SCAN+rVV10 released this share of a whole cycle's measured heat, which includes the film's condensation: 72% for Al₂O₃. These checks, and any counts of repeated searches, are from calculations in our DFT code, another code. On our DFT code's structures for 81 cases, VASP's barriers and energies differed from that code's by a mean 0.016 eV in r²SCAN+rVV10 (1.4% of their mean size), by 0.009 eV or less in HSE06-D3(BJ) and RPBE (under 1%), and by 0.031 eV in rev-vdW-DF2 (3%). In the 38 quickest of 64 cases that were repeated whole, r²SCAN+rVV10's values differed by a median 0.013 eV (1%). But three of those searches ended with another path or site, and had values up to fourfold, or 1.5 eV, apart.", "In 97 random steps of this kind, searched with one potential, a second search with twice the tries found a path more than 0.1 eV lower, or one with no barrier, in 16, where barriers averaged 0.9 eV. Three slower ones hadn't ended, and neither search can find a mechanism that wasn't among its routes.", "In our DFT code, a finer k-mesh moved barriers and reaction energies by under 0.01 eV on average (under 1%), and by 0.17 eV at most.", "Energies are electronic ones, extrapolated to no smearing, with no zero-point, thermal or entropy terms and no spin–orbit coupling. They hold for this slab and coverage, and the slab's size wasn't varied for this case."], "doubts": ["Some of these results are doubtful; see the notes after them."], "reacting_bonds": {"site_and_mechanism": "at an OH bonded to one Si, with that group's own hydrogen", "bonds_to_form": ["H109–N124", "Ga113–O105"], "bonds_to_break": ["O105–H109"], "bonds_free_to_break_or_stay": ["Ga113–N124"]}, "outcome": "No barrier was found along this path. DFT followed it downhill to the reacted state. It starts 1.45 eV below the reactants apart, with the gas's nearest atom 1.5 Å from one of the surface's. That took a rough scan of the bonds' lengths out of a shallow minimum, which rose by no more than 0.01 eV.", "values": [{"quantity": "barrier from the path's start to its end", "definition": "No saddle was found, in r²SCAN+rVV10. The other methods didn't test that.", "eV": {"r²SCAN+rVV10": 0.0}}, {"quantity": "adsorption energy", "definition": "The energy of the path's start less that of the reactants apart. It's negative where the gas binds, before it reacts. Only places near the reacting sites were searched.", "eV": {"r²SCAN+rVV10": -1.45, "HSE06-D3(BJ)": -1.4, "rev-vdW-DF2": -1.3, "RPBE": -0.04, "ωB97M-V on a cluster": -1.38}, "agreement": "The slab's 3 methods with dispersion agree on the sign, and span 0.15 eV, or 10% of r²SCAN+rVV10's value. RPBE, without dispersion, has the same sign as r²SCAN+rVV10."}, {"quantity": "reaction energy, with further reactions", "definition": "The energy of the products apart less that of the reactants apart. It's negative where the step releases energy. The surface after was relaxed from this path's end, and may not be in its lowest form. It isn't that of the equation as written, since other bonds have changed too (in the surface after the step, H102–N115 formed).", "eV": {"r²SCAN+rVV10": -2.92, "HSE06-D3(BJ)": -2.86, "rev-vdW-DF2": -2.69, "RPBE": -1.98, "ωB97M-V on a cluster": -2.93}, "agreement": "The slab's 3 methods with dispersion agree on the sign, and span 0.23 eV, or 8% of r²SCAN+rVV10's value. RPBE, without dispersion, has the same sign as r²SCAN+rVV10."}, {"quantity": "reaction energy to the lowest product found", "definition": "The same equation's energy, to the lowest product of a separate search over sites and conformers, which a learned potential proposed and DFT relaxed. No path to that product was calculated. This case's series take this value. Its route or site, before it relaxed: at an OH bonded to one Si, with that group's own hydrogen, from a start that also touches an OH bonded to one Si. In it O98 is bonded to Si74 and Ga113; O105 is bonded to H109, Si81 and Ga113; Ga113 is bonded to O98, N115, N133 and O105.", "eV": {"r²SCAN+rVV10": -1.65, "HSE06-D3(BJ)": -1.58, "rev-vdW-DF2": -1.46, "RPBE": -0.65}, "agreement": "The slab's 3 methods with dispersion agree on the sign, and span 0.19 eV, or 12% of r²SCAN+rVV10's value. RPBE, without dispersion, has the same sign as r²SCAN+rVV10."}, {"quantity": "reaction energy before anything leaves", "definition": "The energy of the path's end less that of the reactants apart.", "eV": {"r²SCAN+rVV10": -2.67, "HSE06-D3(BJ)": -2.62, "rev-vdW-DF2": -2.44, "RPBE": -1.16, "ωB97M-V on a cluster": -2.63}, "agreement": "The slab's 3 methods with dispersion agree on the sign, and span 0.23 eV, or 9% of r²SCAN+rVV10's value. RPBE, without dispersion, has the same sign as r²SCAN+rVV10."}, {"quantity": "desorption energy of what leaves, with further reactions", "definition": "The energy of the products apart less that of the path's end. It includes the surface's relaxation afterwards, and no barrier to it was searched for. It isn't that of the equation as written, since other bonds have changed too (in the surface after the step, H102–N115 formed).", "eV": {"r²SCAN+rVV10": -0.25, "HSE06-D3(BJ)": -0.24, "rev-vdW-DF2": -0.25, "RPBE": -0.83, "ωB97M-V on a cluster": -0.29}}], "notes": ["DFT's first path had no barrier, and ended on the surface, before anything left, at -2.67 eV from the reactants apart in r²SCAN+rVV10. It then tried the proposed paths whose products the potential put lower. That gave a path whose saddles and end reach -2.64 eV, and whose last energy, with any further reactions, is -1.53 eV. It was less sound or not clearly better, so this record gives the first. The first's last energy is -2.92 eV.", "HSE06-D3(BJ)'s exact exchange is on VASP's coarser grid (PRECFOCK = Fast). "], "states": {"about": "All of these are r²SCAN+rVV10's, unless a key names another method. An atom's number is its place in the cell, and a bonded neighbour is any atom within about 1.3 times the sum of the covalent radii, which at a saddle can be a mere contact. Energies count from the surface before the step, with any arriving gas far away. Stiff vibrations are the harmonic ones above 1300 cm⁻¹, of the atoms around the reacting bonds alone. A slab's gap and edges are those of the whole thin slab at its k-points, surface states and underside included, so they aren't the material's own. Where a molecule has no bound empty level, its LUMO is a state of its box. The dipole is the whole cell's, and is positive where its positive end is on top. Bader's charges are from VASP's smooth valence density, in basins that critic2 found, and in tests lay up to 0.23 e from those of our DFT code (about 6% of Si's, and 10% of H's). ", "in_order": [{"state": "the surface before the step", "is": "a minimum", "lengths_Å": {"O105–H109": 0.96}, "stiff_vibrations_per_cm": [3773], "bonded_neighbours_Å": {"O105": "H109 0.96, Si81 1.63", "H109": "O105 0.96"}, "bader_charges_e": {"O105": -1.49, "H109": 0.69}, "gap_eV": {"r²SCAN+rVV10": 6.71, "HSE06-D3(BJ)": 7.75}, "band_edges_from_the_vacuum_eV": {"r²SCAN+rVV10": {"highest_filled": -8.31, "lowest_empty": -1.6}, "HSE06-D3(BJ)": {"highest_filled": -9.2, "lowest_empty": -1.45}}, "dipole_e_Å": -0.1}, {"state": "the arriving gas", "is": "a molecule of GaC₆H₁₈N₃", "lengths_Å": {"Ga113–N124": 1.82}, "bonded_neighbours_Å": {"Ga113": "N115 1.82, N133 1.82, N124 1.82", "N124": "C125 1.44, C123 1.44, Ga113 1.82"}, "bader_charges_e": {"Ga113": 1.59, "N124": -1.33}, "homo_lumo_gap_eV": {"r²SCAN+rVV10": 4.27, "HSE06-D3(BJ)": 4.81}}, {"state": "the path's start", "is": "a minimum", "energy_eV": -1.45, "lengths_Å": {"H109–N124": 2.03, "Ga113–O105": 2.08, "O105–H109": 0.99, "Ga113–N124": 1.89}, "bonded_neighbours_Å": {"O105": "H109 0.99, Si81 1.66, Ga113 2.08", "H109": "O105 0.99", "Ga113": "N115 1.88, N124 1.89, N133 1.90, O105 2.08", "N124": "C123 1.45, C125 1.46, Ga113 1.89"}, "bader_charges_e": {"O105": -1.48, "H109": 0.69, "Ga113": 1.67, "N124": -1.27, "sum over the atoms from the gas": 0.15}, "gap_eV": {"r²SCAN+rVV10": 4.04, "HSE06-D3(BJ)": 4.79}, "dipole_e_Å": 0.52}, {"state": "the path's end", "is": "a minimum", "energy_eV": -2.67, "lengths_Å": {"H109–N124": 1.02, "Ga113–O105": 1.82, "O105–H109": 2.56, "Ga113–N124": 2.1}, "bonded_neighbours_Å": {"O105": "Si81 1.59, Ga113 1.82", "H109": "N124 1.02", "Ga113": "O105 1.82, N115 1.88, N133 1.88, N124 2.10", "N124": "H109 1.02, C123 1.47, C125 1.48, Ga113 2.10"}, "bader_charges_e": {"O105": -1.49, "H109": 0.47, "Ga113": 1.73, "N124": -1.19}, "gap_eV": {"r²SCAN+rVV10": 4.52, "HSE06-D3(BJ)": 5.04}, "dipole_e_Å": 1.27}, {"state": "the surface after the step", "is": "a minimum", "lengths_Å": {"Ga113–O105": 1.84}, "bonded_neighbours_Å": {"O105": "Si81 1.60, Ga113 1.84", "Ga113": "O98 1.82, O105 1.84, N133 1.87, N115 2.04"}, "bader_charges_e": {"O105": -1.48, "Ga113": 1.81}, "gap_eV": {"r²SCAN+rVV10": 4.61, "HSE06-D3(BJ)": 5.36}, "band_edges_from_the_vacuum_eV": {"r²SCAN+rVV10": {"highest_filled": -5.41, "lowest_empty": -0.8}, "HSE06-D3(BJ)": {"highest_filled": -6.08, "lowest_empty": -0.71}}, "dipole_e_Å": 0.78, "other_bonds_since_the_reactants": "O98–Ga113 and H102–N115 formed, and O98–H102 parted"}, {"state": "the leaving gas", "is": "a molecule of C₂H₇N", "lengths_Å": {"H109–N124": 1.01}, "bonded_neighbours_Å": {"H109": "N124 1.01", "N124": "H109 1.01, C125 1.45, C123 1.45"}, "bader_charges_e": {"H109": 0.39, "N124": -1.14}, "homo_lumo_gap_eV": {"r²SCAN+rVV10": 5.13, "HSE06-D3(BJ)": 5.61}}]}, "structures": {"about": "Positions in Å of the reacting groups and the atoms that hold them, with the vacuum along +z. The slab is periodic in its plane, so two bonded atoms may be printed a cell apart. The minima and saddles are r²SCAN+rVV10's.", "the path's start": "Si81 5.05 12.33 12.71; O105 4.77 11.73 14.23; H109 5.49 11.33 14.77; Ga113 3.78 12.25 15.98; C114 1.21 11.21 16.78; N115 2.41 10.96 15.99; C116 2.79 9.55 16.02; H117 1.37 11.07 17.86; H118 0.83 12.22 16.60; H119 0.41 10.52 16.47; H120 3.71 9.39 15.46; H121 2.00 8.95 15.55; H122 2.93 9.18 17.04; C123 5.44 10.99 17.98; N124 5.43 11.76 16.76; C125 6.51 12.75 16.75; H126 5.35 11.61 18.89; H127 6.38 10.42 18.08; H128 4.62 10.27 17.99; H129 7.48 12.25 16.88; H130 6.54 13.29 15.80; H131 6.42 13.49 17.57; C132 4.17 15.00 15.30; N133 3.17 14.04 15.81; C134 2.65 14.55 17.08; H135 4.57 14.68 14.34; H136 5.00 15.16 16.00; H137 3.69 15.98 15.14; H138 1.92 13.86 17.51; H139 2.13 15.51 16.91; H140 3.44 14.73 17.83", "the path's end": "Si81 5.06 12.32 12.78; O105 4.84 11.67 14.22; H109 5.74 10.82 16.46; Ga113 3.85 12.20 15.65; C114 1.48 11.08 16.95; N115 2.56 10.87 16.00; C116 3.05 9.50 16.01; H117 1.81 11.00 18.00; H118 1.03 12.06 16.80; H119 0.70 10.33 16.79; H120 3.83 9.36 15.25; H121 2.23 8.80 15.76; H122 3.45 9.19 16.99; C123 5.21 11.54 18.30; N124 5.49 11.73 16.87; C125 6.63 12.64 16.62; H126 4.91 12.50 18.73; H127 6.10 11.18 18.84; H128 4.40 10.83 18.42; H129 7.55 12.26 17.07; H130 6.76 12.76 15.55; H131 6.39 13.61 17.07; C132 4.24 15.01 15.24; N133 3.33 14.00 15.80; C134 2.89 14.43 17.12; H135 4.57 14.73 14.24; H136 5.13 15.18 15.87; H137 3.71 15.97 15.15; H138 2.26 13.67 17.60; H139 2.30 15.35 17.04; H140 3.73 14.65 17.80"}, "notes_on_the_results": {"doubts": ["What leaves is still bonded at the path's end (Ga113–N124), yet its leaving costs little or nothing. The surface's rearrangement afterwards probably hides that cost, so the desorption energy and the largest rise may be far too low.", "By the surface after the step, H102–N115 formed, and O98–H102 parted too. The equation doesn't show that, and the energies include it."]}, "run_times": ["search for the step's paths with the learned potential PET-MAD and D3(BJ) (140 atoms): 5,833 s on 16 vCPUs (AMD EPYC).", "first guesses at the step's saddles with the learned potential PET-MAD and D3(BJ) (140 atoms): 631 s on 16 vCPUs (AMD EPYC).", "searches for saddles and their ends with a learned potential, and not DFT, 3 runs (140 atoms): 51 to 231 s each on one shared H100.", "relaxations with a learned potential, and not DFT, 2 runs (130 to 140 atoms): 29 to 47 s each on one shared H100.", "checks of the proposed structures with the learned potential PET-MAD and D3(BJ), 2 runs (140 atoms): 103 to 475 s each on 8 vCPUs (AMD EPYC, Intel Xeon).", "search for the lowest product with the learned potential PET-MAD and D3(BJ) (140 atoms): 688 s on 16 vCPUs (AMD EPYC).", "single points of a molecule or a capped cluster in HSE06-D3(BJ), ωB97M-V, r²SCAN+rVV10, in a triple-zeta basis, in PySCF, 3 runs (10 to 28 atoms): 36 to 225 s each on 8 vCPUs (AMD EPYC).", "single points of a molecule or a capped cluster in HSE06-D3(BJ), ωB97M-V, r²SCAN+rVV10, in a triple-zeta basis, in PySCF, 3 runs (30 to 40 atoms): 172 to 468 s each on 16 vCPUs (AMD EPYC, Intel Xeon)."]}